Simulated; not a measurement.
{"formula": "Ag3ThBr8", "space_group": "R-3m", "property": "magnetic ground state among collinear orders", "method": {"name": "r²SCAN+rVV10", "program": "dft", "known_error": "On oxides and halides that come out as metals without a U in our tests, it told rightly whether a magnet has a net moment or is an antiferromagnet in 25 of 44, and gave moments to 32 of 38 that have no magnetic order. Its competing phases and elements may have used any of our builds. Put on one zero, their energies agreed within 0.13 meV per atom in nine of ten, but about one magnetic run in fifty ended in another state."}, "notes": ["The moments are spins alone, and a site's is that within a sphere whose radius is about 0.4 of its atom's shortest bond.", "A label such as Br1 counts that element's sites, in the structure's order.", "The values with spin–orbit coupling rest on a further run, with no atom moved and the spins started along c. All the others leave it out.", "Without a U, r²SCAN+rVV10 can turn an insulating oxide or halide with moments into a metal.", "r²SCAN+rVV10 can give a metal moments that are too large, or that the real one lacks, and can choose the wrong order."], "caution": "Some of these results are doubtful; see the notes after them.", "values": {"magnetic_order": "ferromagnetic", "kind_of_order_is_decided_in_this_method": false, "net_moment_μB_per_formula_unit": 1.0, "magnetisation_T": 0.033, "site_moments_μB": {"Ag": 0.12, "Br1": 0.16, "Br2": 0.04}, "spin_polarisation_at_fermi_level_percent": -92, "whole_band_gap_of_the_insulating_spin_eV": 3.33, "with_spin_orbit": {"sizes_of_spin_moments_μB": {"Br": {"from": 0.03, "to": 0.16}}, "net_spin_moment_μB_per_formula_unit": 0.98}, "without_it_on_the_same_k_points": {"sizes_of_spin_moments_μB": {"Br": {"from": 0.04, "to": 0.16}}, "net_spin_moment_μB_per_formula_unit": 1.0}, "list_of_orders": [{"order": "parallel spins", "energy_meV_per_magnetic_atom": 0}, {"order": "no moments", "energy_meV_per_magnetic_atom": 12.8}]}, "structure": {"cell": {"a": 8.045, "c": 19.033}, "sites": [["Ag", "9d", 0.5, 0, 0.5], ["Th", "3b", 0, 0, 0.5], ["Br", "6c", 0, 0, 0.238], ["Br", "18h", 0.1637, 0.8363, 0.5899]], "relaxed_in": "r²SCAN+rVV10", "starting_structure": "a calculated one from the Alexandria database"}, "ground_state": {"method": "r²SCAN+rVV10", "program": "dft", "energy_above_hull_meV_per_atom": 47}, "notes_on_the_results": {"notes": ["By their coarse meshes of k-points, the list's energies can be several meV off.", "The polarisation is averaged over about 0.1 eV, and is negative since it favours the minority spin.", "The crystal's relaxation began in space group C2/m with 12 atoms in the primitive cell, and ended within 0.03 Å of the higher symmetry of space group R-3m.", "The magnetic order is undecided, since a rougher run with opposed spins, which are slight within the atomic spheres, ended near or below parallel spins and wasn't followed up. The values are for the lowest of the other states.", "No state is clearly lower than this one, of those found from 15 collinear starts. The list's distances and energies, per Ag, are from rougher runs with fewer k-points, on the structure relaxed from parallel spins. With the two compared states relaxed and with the full k-points, the best other state lies 12.9 meV per Ag higher. One rougher run, whose opposed spins are slight within the atomic spheres, ended 3.9 meV per Ag above parallel spins, and isn't counted among the other states. So parallel spins may lead by less or not at all.", "The ground state's Fermi level lies less than 0.1 eV below a gap of about 3.1 eV, with 1 hole between them for every 12 atoms. It is a half-metal, with its gap in the majority spin. The polarisation's average reaches an edge of that gap, so the polarisation isn't a half-metal's 100% in the other spin, and the crystal may only be near one."]}}